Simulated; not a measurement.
{"material": "amorphous Sc₀.₇Si₀.₃O₁.₄₁N₀.₁₆ on Ge", "family": "amorphous insulators on silicon, germanium and other cubic channels", "design": {"channel": "Ge", "host": "Sc", "guest": "Si", "share": 0.3, "nitrogen": 0.1}, "what": "one periodic stack of amorphous Sc₀.₇Si₀.₃O₁.₄₁N₀.₁₆ and Ge(001), with two interfaces", "formula": "Sc38Ge88N10O90Si16", "method": "A stack is periodic, with two abrupt interfaces on Ge(001), and has no native oxide, interlayer, hydrogen or fixed charge. The insulator has just enough extra anions to take the electrons of the faces' cut bonds. The insulator was melted and quenched between the faces by the learned potential PET-MAD, with every mass set to 25 u, under restraints that keep the channel whole, its back bonds free of anions, the anions apart and the film unpolarised. Then r²SCAN relaxed it for up to about eight steps at one k-point, with the channel's inner planes held, and lined up the two sides by the potentials at their atoms. The insulator's edges are medians over 6 cells of the glass alone, which PET-MAD quenched and r²SCAN relaxed. They are from PBE0 with 1/ε∞ of exact exchange, in one snapshot of PET-MAD's zero-point and 300 K vibrations. The channel's edges are HSE06's at r²SCAN's lattice, with the valence edge raised as spin–orbit coupling raises r²SCAN's. The code is our DFT code, but for the channel's lattice and spin–orbit shift and the glass's ε∞, which are VASP's.", "check_against_measurements": {"summary": "This method failed its check, against internal photoemission from one group on 12 channels and photoemission from seven groups on silicon. Between channels, a change in the insulator's conduction edge over the channel's valence edge was 0.68 eV off (root mean square), where 0.5 was allowed and predicting no change gives 0.70. A change of insulator was 0.69 eV off for electrons, against 0.64, and 0.87 for holes, against 0.92. Without silica, both were about twice as far off as predicting no change. Against internal photoemission, the conduction edges of insulators other than silica lay 0.5 eV too low on silicon, on average, and 0.5 eV too high on germanium. Barriers for holes were 0.7 eV too high on average, and Al₂O₃'s and HfO₂'s on silicon 0.9 to 2.3 eV too high. Nine of the alloy channels weren't compared, SiGe among them. The channel's gap, which the barrier for electrons subtracts, is unchecked, as are the density, the permittivity and the bonds.", "properties": {}}, "caveats": ["The potential feels no long-range field, and it sets where the ions near the interface end up, and so the interface's dipole. Melting eight pairs again in r²SCAN moved their mean barriers by up to 0.7 eV, and the standard errors leave that out.", "A stack has a gap if r²SCAN gives it over 0.3 eV at its one k-point. The others are averaged in, and the mean is unsound if they are the majority.", "By our own rule, a cell is partly crystallised if its cations' strongest Bragg peak is over half a perfect crystal's. Glassy ones have 0.15 to 0.4 of it, and some lie between.", "The hybrid's gaps of these glasses can miss those of real films by about 2 eV either way. Silica's is 9.9 eV against a measured 8.9 (Afanas'ev and Stesmans, 2000)."], "this_stack": {"electron_barrier_ev": 3.024, "hole_barrier_ev": 2.252, "r2scan_gap_at_one_k_point_ev": 0.475}, "mean_of_all_stacks": {"electron_barrier_ev": 2.666, "hole_barrier_ev": 2.61, "percent_with_a_gap": 70.0}, "partly_crystallised": false, "strongest_bragg_peak_of_the_cations": 0.188, "mean_atom_of_the_channel_faces": {"bonds_to_insulator_anions": 1.938, "bonds_to_insulator_cations": 0.062, "bonds_along_the_face": 0.0, "share_with_under_four_bonds": 0.062}, "largest_force_left_ev_angstrom": 0.131, "quench_ps": 13.8, "structure_from_learned_potential": {"lattice_angstrom": [[11.361, 0.0, 0.0], [0.0, 11.361, 0.0], [0.0, 0.0, 31.96]], "sites_fractional": [["Ge", 0.9961, 0.9876, 0.4385], ["Ge", 0.2743, 0.2802, 0.4508], ["Ge", 0.022, 0.5081, 0.4424], ["Ge", 0.2409, 0.7167, 0.4485], ["Ge", 0.5264, 0.0279, 0.4661], ["Ge", 0.7505, 0.2251, 0.4422], ["Ge", 0.4899, 0.4751, 0.4529], ["Ge", 0.7759, 0.7674, 0.4397], ["Ge", 0.1383, 0.3725, 0.3992], ["Ge", 0.3849, 0.1232, 0.4083], ["Ge", 0.1419, 0.869, 0.4005], ["Ge", 0.3809, 0.6103, 0.4021], ["Ge", 0.6274, 0.3713, 0.4037], ["Ge", 0.8746, 0.1143, 0.3944], ["Ge", 0.6145, 0.8878, 0.4062], ["Ge", 0.8751, 0.6158, 0.3972], ["Ge", 0.002, 0.2513, 0.3563], ["Ge", 0.2585, 0.0063, 0.3585], ["Ge", 0.005, 0.7499, 0.3562], ["Ge", 0.2534, 0.5018, 0.3544], ["Ge", 0.4985, 0.2494, 0.3586], ["Ge", 0.7432, 0.9922, 0.3546], ["Ge", 0.5001, 0.7499, 0.3594], ["Ge", 0.7448, 0.4942, 0.356], ["Ge", 0.125, 0.125, 0.311], ["Ge", 0.375, 0.375, 0.311], ["Ge", 0.125, 0.625, 0.311], ["Ge", 0.375, 0.875, 0.311], ["Ge", 0.625, 0.125, 0.311], ["Ge", 0.875, 0.375, 0.311], ["Ge", 0.625, 0.625, 0.311], ["Ge", 0.875, 0.875, 0.311], ["Ge", 0.0, 0.0, 0.2666], ["Ge", 0.25, 0.25, 0.2666], ["Ge", 0.0, 0.5, 0.2666], ["Ge", 0.25, 0.75, 0.2666], ["Ge", 0.5, 0.0, 0.2666], ["Ge", 0.75, 0.25, 0.2666], ["Ge", 0.5, 0.5, 0.2666], ["Ge", 0.75, 0.75, 0.2666], ["Ge", 0.125, 0.375, 0.2222], ["Ge", 0.375, 0.125, 0.2222], ["Ge", 0.125, 0.875, 0.2222], ["Ge", 0.375, 0.625, 0.2222], ["Ge", 0.625, 0.375, 0.2222], ["Ge", 0.875, 0.125, 0.2222], ["Ge", 0.625, 0.875, 0.2222], ["Ge", 0.875, 0.625, 0.2222], ["Ge", 0.0, 0.25, 0.1777], ["Ge", 0.25, 0.0, 0.1777], ["Ge", 0.0, 0.75, 0.1777], ["Ge", 0.25, 0.5, 0.1777], ["Ge", 0.5, 0.25, 0.1777], ["Ge", 0.75, 0.0, 0.1777], ["Ge", 0.5, 0.75, 0.1777], ["Ge", 0.75, 0.5, 0.1777], ["Ge", 0.125, 0.125, 0.1333], ["Ge", 0.375, 0.375, 0.1333], ["Ge", 0.125, 0.625, 0.1333], ["Ge", 0.375, 0.875, 0.1333], ["Ge", 0.625, 0.125, 0.1333], ["Ge", 0.875, 0.375, 0.1333], ["Ge", 0.625, 0.625, 0.1333], ["Ge", 0.875, 0.875, 0.1333], ["Ge", 0.0026, 0.9957, 0.0896], ["Ge", 0.2507, 0.2521, 0.0865], ["Ge", 0.0003, 0.498, 0.0846], ["Ge", 0.2581, 0.7464, 0.0895], ["Ge", 0.5035, 0.9942, 0.0845], ["Ge", 0.7595, 0.2458, 0.0905], ["Ge", 0.5079, 0.4936, 0.0883], ["Ge", 0.7542, 0.7505, 0.0858], ["Ge", 0.1301, 0.3746, 0.038], ["Ge", 0.3839, 0.1352, 0.0415], ["Ge", 0.1367, 0.8776, 0.0475], ["Ge", 0.3879, 0.6249, 0.0457], ["Ge", 0.658, 0.3842, 0.0461], ["Ge", 0.8788, 0.1191, 0.0458], ["Ge", 0.6343, 0.868, 0.0367], ["Ge", 0.8846, 0.6344, 0.0383], ["Ge", 0.0179, 0.2168, 0.9978], ["Ge", 0.2358, 0.0191, 0.0015], ["Ge", 0.0404, 0.7454, 0.998], ["Ge", 0.2449, 0.529, 0.9991], ["Ge", 0.5452, 0.2465, 0.0054], ["Ge", 0.7438, 0.0242, 0.996], ["Ge", 0.5358, 0.7039, 0.9959], ["Ge", 0.7537, 0.5196, 0.9912], ["N", 0.0178, 0.3795, 0.5721], ["Sc", 0.7664, 0.5205, 0.8674], ["Si", 0.1035, 0.3073, 0.6131], ["O", 0.937, 0.6077, 0.8612], ["Sc", 0.2714, 0.4242, 0.6867], ["O", 0.2368, 0.2899, 0.5987], ["O", 0.5479, 0.9978, 0.8301], ["Sc", 0.8909, 0.2851, 0.8084], ["O", 0.2225, 0.4782, 0.5398], ["Si", 0.8608, 0.1503, 0.7151], ["O", 0.6265, 0.126, 0.984], ["Sc", 0.395, 0.8727, 0.9182], ["O", 0.8327, 0.2366, 0.7531], ["Sc", 0.9321, 0.7488, 0.8978], ["Si", 0.7798, 0.5408, 0.7614], ["Sc", 0.2114, 0.7891, 0.5545], ["Sc", 0.3165, 0.3175, 0.5428], ["O", 0.9403, 0.1057, 0.5519], ["O", 0.4866, 0.8264, 0.7309], ["Sc", 0.6955, 0.6211, 0.5396], ["O", 0.608, 0.443, 0.879], ["O", 0.888, 0.8295, 0.7082], ["Si", 0.1798, 0.3761, 0.7877], ["O", 0.1291, 0.5096, 0.7824], ["O", 0.4133, 0.5305, 0.7235], ["Si", 0.7049, 0.7797, 0.8736], ["Sc", 0.0005, 0.2462, 0.5085], ["N", 0.6133, 0.5764, 0.9729], ["O", 0.1526, 0.0363, 0.5629], ["Sc", 0.2557, 0.645, 0.7505], ["O", 0.596, 0.6254, 0.6552], ["Si", 0.8222, 0.9222, 0.6748], ["O", 0.2639, 0.3605, 0.8299], ["O", 0.8685, 0.3466, 0.8799], ["O", 0.6074, 0.8706, 0.8941], ["O", 0.1865, 0.2572, 0.497], ["Sc", 0.2089, 0.15, 0.8253], ["Sc", 0.966, 0.7304, 0.502], ["O", 0.8306, 0.2205, 0.6713], ["O", 0.4504, 0.7449, 0.9531], ["Sc", 0.5965, 0.9635, 0.721], ["O", 0.5743, 0.1614, 0.6097], ["Sc", 0.7365, 0.3773, 0.6756], ["O", 0.0147, 0.8182, 0.9494], ["O", 0.9881, 0.0888, 0.7182], ["Si", 0.5316, 0.4638, 0.7426], ["Sc", 0.8438, 0.1464, 0.903], ["O", 0.8234, 0.0224, 0.9501], ["Si", 0.8669, 0.4043, 0.5865], ["O", 0.775, 0.734, 0.5833], ["Sc", 0.4941, 0.4867, 0.929], ["Sc", 0.2077, 0.8796, 0.832], ["O", 0.8696, 0.4466, 0.6352], ["O", 0.0603, 0.8458, 0.8653], ["O", 0.543, 0.5628, 0.4946], ["O", 0.0456, 0.1783, 0.6248], ["O", 0.9335, 0.2617, 0.9512], ["O", 0.3884, 0.3386, 0.8948], ["O", 0.3387, 0.9104, 0.5501], ["Sc", 0.2072, 0.6695, 0.644], ["O", 0.6975, 0.8408, 0.7603], ["O", 0.4669, 0.0431, 0.9068], ["O", 0.646, 0.1368, 0.4703], ["Sc", 0.3505, 0.9161, 0.6781], ["O", 0.5881, 0.3655, 0.7109], ["N", 0.3888, 0.6454, 0.7986], ["O", 0.1591, 0.5599, 0.7021], ["O", 0.4635, 0.4002, 0.5663], ["Si", 0.9407, 0.3853, 0.9226], ["Sc", 0.5134, 0.2203, 0.9051], ["N", 0.0344, 0.6397, 0.5508], ["Si", 0.5015, 0.1177, 0.8064], ["O", 0.7872, 0.6969, 0.4903], ["O", 0.1332, 0.8285, 0.6145], ["O", 0.1157, 0.1037, 0.9756], ["Sc", 0.3806, 0.5922, 0.536], ["O", 0.1065, 0.3868, 0.6555], ["Sc", 0.0603, 0.6367, 0.8186], ["O", 0.8206, 0.8622, 0.8632], ["O", 0.25, 0.3332, 0.7459], ["O", 0.7879, 0.4823, 0.5549], ["O", 0.0199, 0.4504, 0.4953], ["O", 0.9241, 0.8866, 0.7819], ["O", 0.0745, 0.2817, 0.8016], ["Sc", 0.9935, 0.5133, 0.6788], ["O", 0.8578, 0.6659, 0.7688], ["O", 0.1146, 0.0184, 0.7981], ["O", 0.4787, 0.3704, 0.7769], ["O", 0.0805, 0.654, 0.4554], ["O", 0.3728, 0.1463, 0.5591], ["O", 0.3792, 0.2831, 0.6765], ["O", 0.8387, 0.4858, 0.7183], ["Sc", 0.1046, 0.993, 0.6383], ["O", 0.4014, 0.5546, 0.8771], ["N", 0.3835, 0.3746, 0.4762], ["O", 0.6898, 0.8762, 0.665], ["O", 0.6541, 0.6982, 0.8368], ["Sc", 0.5018, 0.5129, 0.6168], ["N", 0.0459, 0.0643, 0.4835], ["O", 0.3612, 0.124, 0.7923], ["O", 0.1388, 0.6331, 0.9806], ["O", 0.8023, 0.2744, 0.5834], ["Si", 0.0356, 0.0128, 0.5327], ["N", 0.6317, 0.5694, 0.7565], ["Si", 0.5833, 0.006, 0.8796], ["O", 0.1507, 0.7636, 0.7831], ["O", 0.5438, 0.6422, 0.5729], ["N", 0.9128, 0.9577, 0.6352], ["Sc", 0.4181, 0.163, 0.6333], ["O", 0.8577, 0.2767, 0.4768], ["O", 0.9915, 0.0632, 0.8919], ["Sc", 0.4607, 0.6847, 0.6883], ["Sc", 0.1112, 0.9672, 0.9168], ["Sc", 0.8793, 0.1322, 0.613], ["Sc", 0.6178, 0.2941, 0.5781], ["O", 0.2928, 0.6681, 0.5848], ["Sc", 0.4321, 0.2269, 0.732], ["Sc", 0.5534, 0.7215, 0.7836], ["O", 0.0179, 0.6481, 0.6433], ["Si", 0.2986, 0.0301, 0.5703], ["Si", 0.3374, 0.6588, 0.8481], ["O", 0.2884, 0.7448, 0.6959], ["O", 0.2978, 0.0256, 0.6233], ["Sc", 0.9571, 0.7564, 0.5999], ["O", 0.9011, 0.8619, 0.455], ["O", 0.2625, 0.9392, 0.9547], ["N", 0.2906, 0.7124, 0.5], ["O", 0.4597, 0.8173, 0.6441], ["O", 0.4549, 0.0602, 0.6908], ["O", 0.6703, 0.1129, 0.8908], ["O", 0.6304, 0.3965, 0.6264], ["Sc", 0.6182, 0.7631, 0.6193], ["O", 0.176, 0.9572, 0.6938], ["O", 0.0757, 0.4186, 0.9156], ["O", 0.1984, 0.6044, 0.8569], ["O", 0.3153, 0.4889, 0.9522], ["O", 0.8068, 0.4601, 0.8038], ["Si", 0.0808, 0.4999, 0.5416], ["O", 0.7743, 0.0314, 0.7082], ["O", 0.8572, 0.134, 0.8351], ["O", 0.5315, 0.3226, 0.9571], ["O", 0.8465, 0.4797, 0.9444], ["Si", 0.8333, 0.8048, 0.756], ["Sc", 0.2389, 0.4521, 0.8934], ["Sc", 0.9428, 0.9811, 0.8358], ["N", 0.3359, 0.7988, 0.866], ["Sc", 0.459, 0.4038, 0.8382], ["O", 0.2239, 0.0313, 0.87], ["O", 0.5648, 0.1171, 0.7609], ["O", 0.7605, 0.6856, 0.9064], ["Sc", 0.0637, 0.9503, 0.7424], ["O", 0.351, 0.5442, 0.6483], ["O", 0.0136, 0.8708, 0.538], ["O", 0.52, 0.2249, 0.8397]]}, "structure_after_r2scan": {"lattice_angstrom": [[11.361, 0.0, 0.0], [0.0, 11.361, 0.0], [0.0, 0.0, 31.96]], "sites_fractional": [["Ge", 0.9824, 0.9924, 0.4397], ["Ge", 0.26, 0.2845, 0.4513], ["Ge", 0.0099, 0.515, 0.4427], ["Ge", 0.2286, 0.722, 0.4505], ["Ge", 0.5187, 0.03, 0.4668], ["Ge", 0.7394, 0.2281, 0.4418], ["Ge", 0.4745, 0.4797, 0.4541], ["Ge", 0.7637, 0.7711, 0.4389], ["Ge", 0.1273, 0.3778, 0.3994], ["Ge", 0.376, 0.1247, 0.409], ["Ge", 0.1322, 0.8739, 0.4013], ["Ge", 0.3718, 0.6188, 0.4024], ["Ge", 0.6173, 0.3755, 0.4037], ["Ge", 0.8669, 0.1188, 0.3937], ["Ge", 0.6053, 0.8925, 0.4052], ["Ge", 0.8659, 0.6202, 0.397], ["Ge", 0.9992, 0.2502, 0.3558], ["Ge", 0.2553, 0.0051, 0.3584], ["Ge", 0.0025, 0.7494, 0.3569], ["Ge", 0.2516, 0.5011, 0.3553], ["Ge", 0.4932, 0.2475, 0.3593], ["Ge", 0.7407, 0.9904, 0.3547], ["Ge", 0.4988, 0.7497, 0.3586], ["Ge", 0.7415, 0.4931, 0.3557], ["Ge", 0.125, 0.125, 0.311], ["Ge", 0.375, 0.375, 0.311], ["Ge", 0.125, 0.625, 0.311], ["Ge", 0.375, 0.875, 0.311], ["Ge", 0.625, 0.125, 0.311], ["Ge", 0.875, 0.375, 0.311], ["Ge", 0.625, 0.625, 0.311], ["Ge", 0.875, 0.875, 0.311], ["Ge", 0.0, 0.0, 0.2666], ["Ge", 0.25, 0.25, 0.2666], ["Ge", 0.0, 0.5, 0.2666], ["Ge", 0.25, 0.75, 0.2666], ["Ge", 0.5, 0.0, 0.2666], ["Ge", 0.75, 0.25, 0.2666], ["Ge", 0.5, 0.5, 0.2666], ["Ge", 0.75, 0.75, 0.2666], ["Ge", 0.125, 0.375, 0.2222], ["Ge", 0.375, 0.125, 0.2222], ["Ge", 0.125, 0.875, 0.2222], ["Ge", 0.375, 0.625, 0.2222], ["Ge", 0.625, 0.375, 0.2222], ["Ge", 0.875, 0.125, 0.2222], ["Ge", 0.625, 0.875, 0.2222], ["Ge", 0.875, 0.625, 0.2222], ["Ge", 0.0, 0.25, 0.1777], ["Ge", 0.25, 0.0, 0.1777], ["Ge", 0.0, 0.75, 0.1777], ["Ge", 0.25, 0.5, 0.1777], ["Ge", 0.5, 0.25, 0.1777], ["Ge", 0.75, 0.0, 0.1777], ["Ge", 0.5, 0.75, 0.1777], ["Ge", 0.75, 0.5, 0.1777], ["Ge", 0.125, 0.125, 0.1333], ["Ge", 0.375, 0.375, 0.1333], ["Ge", 0.125, 0.625, 0.1333], ["Ge", 0.375, 0.875, 0.1333], ["Ge", 0.625, 0.125, 0.1333], ["Ge", 0.875, 0.375, 0.1333], ["Ge", 0.625, 0.625, 0.1333], ["Ge", 0.875, 0.875, 0.1333], ["Ge", 0.0005, 0.9971, 0.0896], ["Ge", 0.2477, 0.2525, 0.087], ["Ge", 0.998, 0.5003, 0.0856], ["Ge", 0.2543, 0.7494, 0.0892], ["Ge", 0.4977, 0.997, 0.086], ["Ge", 0.7568, 0.2473, 0.0912], ["Ge", 0.5055, 0.4959, 0.0895], ["Ge", 0.7518, 0.7515, 0.0871], ["Ge", 0.1232, 0.3749, 0.0389], ["Ge", 0.3771, 0.1338, 0.0413], ["Ge", 0.1292, 0.8771, 0.0457], ["Ge", 0.384, 0.6242, 0.0465], ["Ge", 0.6494, 0.3822, 0.0473], ["Ge", 0.8716, 0.1187, 0.0462], ["Ge", 0.6228, 0.8668, 0.0402], ["Ge", 0.8784, 0.6333, 0.0395], ["Ge", 0.0071, 0.221, 0.9989], ["Ge", 0.2246, 0.0245, 0.0015], ["Ge", 0.0333, 0.7388, 0.9978], ["Ge", 0.2426, 0.5244, 0.0014], ["Ge", 0.5369, 0.2475, 0.0062], ["Ge", 0.7285, 0.0201, 0.001], ["Ge", 0.5304, 0.7043, 0.9976], ["Ge", 0.745, 0.5169, 0.9945], ["N", 0.9895, 0.389, 0.5727], ["Sc", 0.7632, 0.5227, 0.8692], ["Si", 0.0711, 0.3148, 0.6134], ["O", 0.9169, 0.6239, 0.8644], ["Sc", 0.2305, 0.4239, 0.6853], ["O", 0.2059, 0.2999, 0.6005], ["O", 0.5287, 0.0123, 0.8303], ["Sc", 0.8832, 0.2906, 0.8129], ["O", 0.1976, 0.4815, 0.5406], ["Si", 0.8384, 0.1544, 0.717], ["O", 0.6239, 0.1306, 0.9852], ["Sc", 0.3992, 0.8835, 0.9222], ["O", 0.8198, 0.2267, 0.7597], ["Sc", 0.902, 0.7772, 0.8973], ["Si", 0.761, 0.551, 0.7651], ["Sc", 0.188, 0.7857, 0.5564], ["Sc", 0.2891, 0.3225, 0.5445], ["O", 0.9086, 0.1119, 0.553], ["O", 0.4507, 0.8459, 0.7286], ["Sc", 0.6707, 0.6303, 0.5397], ["O", 0.5951, 0.4445, 0.8819], ["O", 0.8564, 0.8331, 0.7078], ["Si", 0.1667, 0.397, 0.7895], ["O", 0.1177, 0.5309, 0.7852], ["O", 0.4017, 0.5814, 0.7367], ["Si", 0.674, 0.7938, 0.8701], ["Sc", 0.9823, 0.2519, 0.5091], ["N", 0.6089, 0.5786, 0.9746], ["O", 0.1195, 0.049, 0.5653], ["Sc", 0.2206, 0.6635, 0.7492], ["O", 0.5675, 0.6353, 0.6567], ["Si", 0.7938, 0.9287, 0.6747], ["O", 0.2515, 0.3804, 0.8312], ["O", 0.8605, 0.3683, 0.8792], ["O", 0.5858, 0.8872, 0.8957], ["O", 0.168, 0.2621, 0.4966], ["Sc", 0.1816, 0.154, 0.8197], ["Sc", 0.9474, 0.7353, 0.5016], ["O", 0.8004, 0.2334, 0.6755], ["O", 0.4462, 0.7449, 0.9541], ["Sc", 0.5688, 0.9768, 0.719], ["O", 0.5481, 0.1731, 0.6088], ["Sc", 0.7079, 0.3904, 0.6766], ["O", 0.0139, 0.7943, 0.9468], ["O", 0.9635, 0.0893, 0.714], ["Si", 0.5101, 0.4864, 0.7462], ["Sc", 0.8466, 0.1027, 0.9092], ["O", 0.798, 0.9882, 0.9545], ["Si", 0.8388, 0.4133, 0.5872], ["O", 0.7475, 0.7419, 0.5834], ["Sc", 0.4833, 0.5004, 0.9296], ["Sc", 0.2084, 0.8768, 0.8194], ["O", 0.8389, 0.4578, 0.6358], ["O", 0.0513, 0.8237, 0.8526], ["O", 0.5265, 0.5648, 0.4963], ["O", 0.0116, 0.1878, 0.6253], ["O", 0.9233, 0.2476, 0.9486], ["O", 0.3819, 0.3522, 0.8957], ["O", 0.3017, 0.9182, 0.5503], ["Sc", 0.1746, 0.6761, 0.6448], ["O", 0.6629, 0.8455, 0.7577], ["O", 0.4588, 0.0666, 0.9073], ["O", 0.6347, 0.1417, 0.4694], ["Sc", 0.3239, 0.9269, 0.6779], ["O", 0.5527, 0.3921, 0.7106], ["N", 0.3264, 0.7237, 0.8051], ["O", 0.1272, 0.5674, 0.7017], ["O", 0.4334, 0.4105, 0.5679], ["Si", 0.9288, 0.3803, 0.9239], ["Sc", 0.5176, 0.2425, 0.9044], ["N", 0.0147, 0.6479, 0.551], ["Si", 0.4834, 0.1315, 0.8058], ["O", 0.7695, 0.7026, 0.4901], ["O", 0.107, 0.8343, 0.6143], ["O", 0.1107, 0.1167, 0.9796], ["Sc", 0.3623, 0.5916, 0.5382], ["O", 0.0703, 0.3942, 0.656], ["Sc", 0.0408, 0.6575, 0.8239], ["O", 0.7891, 0.8747, 0.8584], ["O", 0.2328, 0.3536, 0.7466], ["O", 0.7611, 0.4896, 0.555], ["O", 0.0005, 0.457, 0.4953], ["O", 0.8871, 0.9057, 0.7798], ["O", 0.0622, 0.2998, 0.8016], ["Sc", 0.9607, 0.5257, 0.6796], ["O", 0.8325, 0.6794, 0.7713], ["O", 0.0992, 0.0181, 0.7915], ["O", 0.4524, 0.3883, 0.7778], ["O", 0.0706, 0.6592, 0.4562], ["O", 0.3415, 0.1533, 0.5601], ["O", 0.3515, 0.2928, 0.6765], ["O", 0.8113, 0.4953, 0.7206], ["Sc", 0.0758, 0.0024, 0.6385], ["O", 0.3904, 0.5744, 0.8745], ["N", 0.3665, 0.3809, 0.4766], ["O", 0.6603, 0.8865, 0.6643], ["O", 0.5985, 0.7333, 0.8346], ["Sc", 0.4732, 0.5203, 0.6198], ["N", 0.0204, 0.07, 0.4857], ["O", 0.3428, 0.1381, 0.7927], ["O", 0.134, 0.626, 0.986], ["O", 0.7743, 0.2837, 0.5854], ["Si", 0.005, 0.019, 0.5348], ["N", 0.6143, 0.5777, 0.7644], ["Si", 0.5709, 0.0231, 0.8793], ["O", 0.1092, 0.7836, 0.7722], ["O", 0.5188, 0.6469, 0.5742], ["N", 0.8841, 0.9615, 0.6345], ["Sc", 0.3931, 0.1701, 0.6339], ["O", 0.843, 0.2844, 0.4765], ["O", 0.965, 0.9791, 0.8983], ["Sc", 0.427, 0.6976, 0.6865], ["Sc", 0.1325, 0.9183, 0.9073], ["Sc", 0.8465, 0.1391, 0.6139], ["Sc", 0.5912, 0.307, 0.5783], ["O", 0.2704, 0.6653, 0.5875], ["Sc", 0.4122, 0.2492, 0.732], ["Sc", 0.514, 0.7367, 0.7803], ["O", 0.9873, 0.6578, 0.643], ["Si", 0.2654, 0.0381, 0.5713], ["Si", 0.3048, 0.6822, 0.8562], ["O", 0.2559, 0.7559, 0.6936], ["O", 0.2686, 0.0351, 0.6238], ["Sc", 0.9279, 0.7687, 0.6], ["O", 0.8886, 0.8654, 0.4541], ["O", 0.2585, 0.9498, 0.9545], ["N", 0.2763, 0.7135, 0.5019], ["O", 0.4316, 0.8277, 0.6421], ["O", 0.4317, 0.0718, 0.689], ["O", 0.6716, 0.1185, 0.8893], ["O", 0.6029, 0.4065, 0.6272], ["Sc", 0.5906, 0.771, 0.6192], ["O", 0.1506, 0.964, 0.6921], ["O", 0.0653, 0.4124, 0.9192], ["O", 0.1764, 0.6091, 0.8636], ["O", 0.3074, 0.4945, 0.9526], ["O", 0.7984, 0.4692, 0.806], ["Si", 0.0568, 0.5067, 0.542], ["O", 0.7481, 0.0382, 0.7081], ["O", 0.8955, 0.1423, 0.8459], ["O", 0.5199, 0.3299, 0.9594], ["O", 0.8378, 0.4697, 0.9498], ["Si", 0.8008, 0.8147, 0.7561], ["Sc", 0.2243, 0.4566, 0.8948], ["Sc", 0.9447, 0.9773, 0.8334], ["N", 0.2857, 0.8166, 0.8807], ["Sc", 0.4451, 0.413, 0.8399], ["O", 0.1893, 0.0354, 0.863], ["O", 0.5428, 0.1329, 0.7596], ["O", 0.7315, 0.6953, 0.9009], ["Sc", 0.0357, 0.9429, 0.7391], ["O", 0.3282, 0.5497, 0.6559], ["O", 0.9846, 0.8769, 0.5393], ["O", 0.51, 0.2378, 0.8386]]}, "definitions": "The barrier for holes is the channel's valence edge less the insulator's, and that for electrons is the insulator's conduction edge less the channel's. By our own rule, the glass's valence edge passes over one filled level for every 20 anions, which in oxides usually puts it 0.2 to 0.7 eV under the highest, and with nitrogen can put it further. Its conduction edge passes over up to as many empty levels that are spread over fewer than ten atoms.", "run_times": ["r²SCAN and HSE06 on the channel's crystal in our DFT code (8 atoms): 44 s on 16 vCPUs (Intel Xeon).", "melt, quench and vibrations of the glass with PET-MAD, 6 runs (113 atoms): 1,718 to 2,060 s each on 4 vCPUs (AMD EPYC).", "r²SCAN relaxation of the glass in our DFT code, 6 runs (113 atoms): 241 to 870 s each on 16 vCPUs (Intel Xeon).", "levels of the glass in our DFT code, once with HSE06 and twice with dielectric-dependent PBE0, 6 runs (113 atoms): 326 to 711 s each on 16 vCPUs (AMD EPYC, Intel Xeon).", "melt and quench of the insulator on the channel with PET-MAD, 10 runs (242 atoms): 646 to 1,311 s each on 16 vCPUs (AMD EPYC, Intel Xeon).", "r²SCAN relaxation of the stack in our DFT code, 10 runs (242 atoms): 276 to 660 s each on 16 vCPUs (Intel Xeon)."]}